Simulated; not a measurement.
{"formula": "CaZn2Sb2", "space_group": "P-3m1", "property": "Seebeck coefficient against doping and temperature", "of": {"carriers": "holes"}, "method": {"name": "Boltzmann equation at a constant relaxation time, on r²SCAN's bands with spin–orbit coupling and without rVV10", "program": "The DFT code and BoltzTraP2 26.3.1", "known_error": "In our tests on six undoped semimetals at 300 K, it had the wrong sign in four, and missed the measured coefficients by 9 to 177 μV/K. In later tests with the DFT code on ScAs and WSi₂, whose bands overlap by over 1 eV, it had the right signs, and missed their small coefficients by up to 7 μV/K. In our tests on 18 doped crystals with gaps under 1 eV in r²SCAN, it missed 76 measured coefficients by 24 μV/K in the median, and nine in ten by under 100."}, "notes": ["BoltzTraP2 interpolated the bands from 336 k-points that symmetry leaves distinct, and misses further points near the edges by about 1 meV.", "Each mass is that of one parabolic band with as many holes and the same conductivity or Seebeck coefficient. Those are of the holes alone, and count the undoped crystal's own among them.", "The values without an axis are for grains of all orientations side by side.", "While one sign of carrier conducts, the coefficient depends on how the relaxation time changes with energy, and not on its length. The second set of values has scattering in proportion to the density of states, which in doped crystals missed measurements by more, nearly always falling short, and sometimes had the wrong sign. Among undoped semimetals it had the measured sign in CoSi, NbP, NbAs, TaAs and ScAs, but on r²SCAN's bands not in Fe₂VAl.", "Doping only moves the Fermi level in the static crystal's bands, which is crude at 10²¹ per cm³. Phonon drag and polarons are left out, and whether the crystal can be so doped or so heated isn't calculated.", "The remaining notes are on the crystal's structure and ground state.", "With spin–orbit coupling a gap in r²SCAN+rVV10 is usually too narrow, so it needn't be nearer the real one than the gap without."], "caution": "Some of these results are doubtful; see the notes after them.", "structure": {"cell": {"a": 4.42, "c": 7.413}, "sites": [["Ca", "1a", 0, 0, 0], ["Zn", "2d", "1/3", "2/3", 0.3684], ["Sb", "2d", "1/3", "2/3", 0.7422]], "relaxed_in": "r²SCAN+rVV10", "starting_structure": "a measured one from the Crystallography Open Database"}, "values": {"net_doping_per_cm3": [1e+18, 1e+19, 1e+20, 1e+21], "seebeck_coefficient_microvolt_per_K": {"300 K": [-66, 59, 59, null], "600 K": [-77, -27, 101, null], "900 K": [-81, -58, 93, null]}, "seebeck_coefficient_with_scattering_by_density_of_states_microvolt_per_K": {"300 K": [-42, 5, 32, null], "600 K": [-32, -13, 52, null], "900 K": [-15, -7, 46, null]}, "seebeck_coefficient_by_axis_microvolt_per_K": {"a": {"300 K": [-99, 23, 59, null], "600 K": [-117, -73, 96, null], "900 K": [-122, -103, 71, null]}, "c": {"300 K": [190, 178, 60, null], "600 K": [178, 186, 112, null], "900 K": [146, 155, 143, null]}}, "conductivity_over_relaxation_time_1e18_per_ohm_m_s": {"300 K": [1.4, 1.4, 9.4, null], "600 K": [3.9, 3.7, 9.2, null], "900 K": [7.6, 7.4, 10, null]}, "conductivity_over_relaxation_time_by_axis_1e18_per_ohm_m_s": {"a": {"300 K": [1.9, 1.7, 9.3, null], "600 K": [5.1, 4.6, 9.2, null], "900 K": [9.6, 9.1, 10, null]}, "c": {"300 K": [0.49, 1.0, 9.4, null], "600 K": [1.6, 2.0, 9.1, null], "900 K": [3.5, 3.8, 9.2, null]}}, "undoped_seebeck_coefficient_microvolt_per_K": {"300 K": -79, "600 K": -82, "900 K": -83}, "undoped_seebeck_coefficient_with_scattering_by_density_of_states_microvolt_per_K": {"300 K": -47, "600 K": -34, "900 K": -16}, "undoped_seebeck_coefficient_by_axis_microvolt_per_K": {"a": {"300 K": -110, "600 K": -121, "900 K": -124}, "c": {"300 K": 188, "600 K": 176, "900 K": 145}}, "undoped_conductivity_over_relaxation_time_1e18_per_ohm_m_s": {"300 K": 1.4, "600 K": 3.9, "900 K": 7.6}, "undoped_conductivity_over_relaxation_time_by_axis_1e18_per_ohm_m_s": {"a": {"300 K": 1.9, "600 K": 5.1, "900 K": 9.7}, "c": {"300 K": 0.45, "600 K": 1.6, "900 K": 3.5}}, "undoped_carriers_of_each_sign_per_cm3": {"300 K": 4.8e+18, "600 K": 1.5e+19, "900 K": 3.3e+19}, "fermi_level_below_the_valence_band_top_eV": {"300 K": [0.04, 0.07, 0.22, null], "600 K": [0.04, 0.06, 0.21, null], "900 K": [0.05, 0.07, 0.19, null]}, "conductivity_mass_in_electron_masses": {"300 K": [0.26, 0.28, 0.3, null], "600 K": [0.29, 0.3, 0.31, null], "900 K": [0.32, 0.32, 0.33, null]}, "seebeck_mass_in_electron_masses": {"300 K": [0.28, 0.34, 0.43, null], "600 K": [0.4, 0.41, 0.44, null], "900 K": [0.43, 0.43, 0.44, null]}, "highest_power_factor_over_relaxation_time_1e10_W_per_m_K2_s": {"300 K": 3.9, "600 K": 9.6, "900 K": 16}, "doping_at_that_power_factor_per_cm3": {"300 K": 5e+19, "600 K": 1e+20, "900 K": 3e+20}, "seebeck_coefficient_at_that_power_factor_microvolt_per_K": {"300 K": 92, "600 K": 91, "900 K": 86}, "with_a_coefficient_of_at_least_100_microvolt_per_K": {"highest_power_factor_over_relaxation_time_1e10_W_per_m_K2_s": {"300 K": 3.8, "600 K": 9.4, "900 K": 15}, "doping_at_that_power_factor_per_cm3": {"300 K": 4e+19, "600 K": 1e+20, "900 K": 2e+20}, "seebeck_coefficient_at_that_power_factor_microvolt_per_K": {"300 K": 101, "600 K": 101, "900 K": 100}}, "overlap_of_these_bands_eV": 0.04}, "ground_state": {"method": "r²SCAN+rVV10", "program": "dft", "energy_above_hull_meV_per_atom": 0, "magnetic_order": "none"}, "notes_on_the_results": {"notes": ["The undoped crystal's own electrons and holes change the coefficient by 10 μV/K or more up to 10¹⁹ per cm³ at 300 K, up to 10¹⁹ at 600 K and up to 10²⁰ at 900 K, and the second set's often at heavier doping and lower temperature too. Those values, of which some even have their sign reversed, hang on the overlap, and on giving electrons and holes the same relaxation time. r²SCAN can close a real gap. HSE06 gives these bands a gap of 0.27 eV.", "The bands have an overlap of 0.04 eV, against a gap of 0.16 eV without spin–orbit coupling. A narrow gap or an overlap can change much with the method, and these results with it.", "Within 0.3 eV of their top, the valence bands have maxima at Γ (one valley).", "The undoped values hang on the overlap, and the coefficient above all on the assumption that electrons and holes have the same relaxation time.", "A null Seebeck coefficient at one doping is where the Fermi level would lie over 0.5 eV beyond the overlap, which wasn't calculated.", "The highest power factor is sought among the dopings of 10¹⁷ to 10²¹ per cm³ that give the coefficient the carriers' own sign, and leave the Fermi level within 0.5 eV of the overlap. At 300, 600 and 900 K its coefficient is under 100 μV/K in size, so the carriers' own conduction of heat would leave a poor thermoelectric.", "The remaining notes are on the crystal's structure and ground state.", "In r²SCAN+rVV10, a gap as narrow as this crystal's is often half the real one, or less."]}, "run_times": {"this_property": ["r²SCAN single point, 2 runs (5 atoms): 6 s (75 k-points) and 7 s (375 k-points) on 4 vCPUs (AMD EPYC).", "r²SCAN single point with band energies, 3 runs (5 atoms, 240 k-points): from 7 s (bands at 3 k-points) to 18 s (bands at 139 k-points) on 4 vCPUs, summing to 33 s.", "r²SCAN+SOC single point with band energies, 4 runs (5 atoms, 196 k-points): from 9 s (bands at 44 k-points) to 13 s (bands at 152 k-points) on 16 vCPUs (AMD EPYC), summing to 43 s.", "BoltzTraP2, band interpolation and Boltzmann transport (5 atoms, 5 bands, 336 irreducible k-points): 25 s on 4 vCPUs (AMD EPYC).", "BoltzTraP2, band interpolation and search for valleys (5 atoms, 5 bands, 336 irreducible k-points): 20 s on 4 vCPUs (AMD EPYC).", "Together these used 18 vCPU-minutes."]}}